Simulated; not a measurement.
{"formula": "Pt2CuGe4", "space_group": "R-3m", "property": "optical response and colour of a metal", "method": {"name": "r²SCAN", "program": "dft", "known_error": "In our tests on 21 metals, its reflectance near 633 nm missed the measured one by 4 percentage points in the median, but by 19 to 28 in copper, TiN and AuAl₂, and in an earlier test by 38 in VN."}, "notes": ["The spectrum is that of independent particles, without local fields or spin–orbit coupling. The free electrons' damping isn't calculated, but taken as 0.1 eV. The transitions between bands are smeared by 0.1 eV, and their lifetimes, which would smooth peaks and dips, are left out.", "A reflectance is a flat surface's at normal incidence, and the colour is that of its mirror reflection in daylight. They and ε are means over polarisations. The film is free-standing and has that mean ε, and the sunlight is AM1.5G. The sphere is far smaller than the wavelength, and a value for a range is a mean over photon energy. The dip is the lowest clear local minimum from 390 to 750 nm, and its place is only rough.", "The lowest plasmon is taken as the first energy at which ε₁ rises through zero with an ε₂ under 2, or under 5 if that zero is sharp. The strongest peak of energy loss can lie far higher. Over 8 eV ε₁ often grazes zero, so the plasmon can be many eV wide, and another zero could have counted. Its energy hasn't been tested against measurement."], "values": {"unscreened_plasma_energy_of_free_electrons_eV": 6.04, "least_unscreened_plasma_energy_over_polarisations_eV": 5.0, "polarisation_of_plasmon_and_onset": "across c", "lowest_plasmon_eV": 17.3, "interband_onset_eV": null, "reflectance_percent": {"450 nm": 61, "550 nm": 58, "633 nm": 66, "650 nm": 68}, "permittivity_at_633_nm": {"ε1": -12, "ε2": 17}, "dip_in_reflectance": {"wavelength_nm": 510, "reflectance_percent": 56}, "interband_ε2": {"0.5 eV": 76, "0.75 eV": 52, "1 eV": 44, "1.25 eV": 42, "1.5 eV": 28, "2 eV": 16, "3 eV": 14, "5 eV": 7.1}, "plasmonic_quality_−ε1/ε2_at_633_nm": 0.7, "colour_CIELAB": {"L*": 81, "a*": 6, "b*": -1, "C*": 6}, "sunlight_absorbed_by_an_opaque_piece_percent": 31, "daylight_through_a_10_nm_film_percent": 26, "width_of_hyperbolic_range_eV": 0.0, "absorption_of_a_small_sphere_in_water_um2_per_um3": {"400 to 700 nm": 15, "700 to 1350 nm": 3.7}, "mean_interband_ε2_from_800_to_2500_nm": 47}, "structure": {"cell": {"a": 4.017, "c": 25.875}, "sites": [["Pt", "6c", 0, 0, 0.0981], ["Cu", "3a", 0, 0, 0], ["Ge", "6c", 0, 0, 0.1991], ["Ge", "6c", 0, 0, 0.3809]], "relaxed_in": "r²SCAN", "starting_structure": "a guess, made by putting other elements into a known structure and scaling its cell"}, "ground_state": {"method": "r²SCAN", "program": "dft", "energy_above_hull_meV_per_atom": 82, "magnetic_order": "none"}, "notes_on_the_results": {"notes": ["The free electrons' plasma energy is 6.04 eV (6.5 across c and 5.0 along c). The plasmon is given for light polarised across c, where the crystal conducts best. With the transitions between bands, the lowest plasmon lies at 17.30 eV, where that polarisation's ε₁ rises through zero and ε₂, with the free electrons' part, is 0.80.", "For light polarised across c, the ε₂ of the transitions between bands is already over 1 at 0.3 eV, the lowest energy that is looked at, so no onset is given. A clear window, in which it stays under 1 just above the plasmon, is looked for only where the plasmon lies under 5 eV.", "At 633 nm, by axis, ε is −16 + 18i across c and −3.9 + 14i along c. Depending on the polarisation, it reflects 72% across c and 54% along c, a contrast of 18 points.", "The absorption of a small sphere of it in water has no strong, clear peak between 0.5 and 5 eV, but rises to 70 μm² per μm³ by 5 eV. The sphere's plasmon needs ε₁ near −3.5 and a small ε₂.", "From 2.17 eV to 2.96 eV, ε₁ is negative for one polarisation and positive for another. But to count as hyperbolic it has to be larger in size than ε₂ in both, and no such range is 0.05 eV wide. Within that stretch it comes nearest at 2.52 eV, where ε is −8.6 + 18i across c and 5.1 + 15i along c."]}, "run_times": {"this_property": ["r²SCAN single point with independent-particle optics (7 atoms, 578 k-points, 289-point k-mesh for the optics, 104 bands, k·p interpolation between the k-points): 78 s on 4 vCPUs (Intel Xeon)."]}}